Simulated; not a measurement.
{"formula": "NH4(HF)3F", "space_group": "R3c", "property": "refractive index and optical absorption", "method": {"name": "r²SCAN+rVV10 by independent particles, moved to HSE06's gap, without excitons, local fields, phonons or spin–orbit coupling", "program": "dft", "known_error": "In our tests on three crystals of molecules or rare-gas atoms the refractive index was 6 to 9% too high, partly because their relaxed cells are denser than the measured ones."}, "notes": ["The onsets rest on HSE06's gap, which is too narrow in such crystals, and leave out excitons, which lower a real edge and so take back much of that error, or reverse it. In our two tests, that gap lay 0.3 and 0.4 eV above the measured edge of absorption.", "The remaining notes are on the crystal's structure and ground state.", "In a crystal of molecules, the gap in r²SCAN+rVV10 was typically 35 to 45% narrower than by G₀W₀ in our tests."], "structure": {"cell": {"a": 7.616, "c": 11.594}, "sites": [["N", "6a", 0, 0, 0], ["H", "6a", 0, 0, 0.0883], ["H", "18b", 0.0077, 0.1899, 0.2574], ["H", "18b", 0.0119, 0.1332, 0.9718], ["F", "6a", 0, 0, 0.2472], ["F", "18b", 0.0151, 0.3214, 0.266]], "relaxed_in": "r²SCAN+rVV10", "starting_structure": "a measured one from the Crystallography Open Database"}, "values": {"refractive_index_at_long_wavelengths": 1.35, "electronic_permittivity": 1.81, "refractive_index_at_589_nm": 1.35, "refractive_index_at_589_nm_by_polarisation": {"across c": 1.36, "along c": 1.32}, "birefringence_at_long_wavelengths": 0.039, "birefringence_at_589_nm": 0.039, "abbe_number": 130, "onset_of_direct_absorption_at_1_per_μm_eV": 9.99, "onset_above_band_gap_eV": 0.15, "onset_of_direct_absorption_at_10_per_μm_eV": 10.56, "direct_absorption_at_589_nm_per_μm": 0, "efficiency_of_an_ideal_solar_cell_0.5_μm_thick_by_direct_absorption_percent": 0.0}, "ground_state": {"method": "r²SCAN+rVV10", "program": "dft", "energy_above_hull_meV_per_atom": 0, "magnetic_order": "none"}, "notes_on_the_results": {"notes": ["Every transition is moved up by 1.63 eV, which makes the least direct gap 9.86 eV, as in HSE06. The band gap in HSE06 is 9.83 eV, and without phonons nothing is absorbed between the two.", "The transition across r²SCAN+rVV10's least direct gap, at Γ, is weak: its Kane energy 2|p|²/m is 0.20 eV, as a mean over polarisations (0.00 across c and 0.61 along c). The first transition at that point whose mean Kane energy is 1 eV or more lies 0.03 eV higher.", "Some polarisation reaches 1 per μm at 9.95 eV, and at 10.16 eV all of them do, a spread of 0.20 eV. By axis, it is first reached at 9.95 eV across c and 10.16 eV along c.", "Up to 17 eV, the mean ε₂, smoothed by 0.1 eV, has a peak of 1.2 at 14.8 eV.", "The remaining notes are on the crystal's structure and ground state.", "Its volume ends 8% smaller than in the measured structure from which it began. The calculation leaves out thermal and zero-point expansion."]}, "run_times": {"this_property": ["HSE06 single point with band energies (24 atoms, 32 k-points, bands at 2 k-points): 16 s on 16 vCPUs (AMD EPYC).", "r²SCAN+rVV10 single point with independent-particle optics (24 atoms, 108 k-points, 101 bands, k·p interpolation between the k-points): 35 s on 4 vCPUs (AMD EPYC).", "r²SCAN+rVV10 single point with independent-particle optics (24 atoms, 108 k-points, 1 k-point for the optics, 45 empty bands): 20 s on 4 vCPUs (AMD EPYC).", "Together these used 7.9 vCPU-minutes."]}}